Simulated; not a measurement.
{"material": "amorphous Nb₀.₈Pr₀.₂O₂.₃ on GaN", "family": "amorphous insulators on GaN and silicon carbide", "design": {"channel": "GaN", "host": "Nb", "guest": "Pr", "share": 0.2, "nitrogen": 0}, "what": "one periodic stack of amorphous Nb₀.₈Pr₀.₂O₂.₃ and GaN(0001), with two interfaces", "formula": "Ga120Nb24Pr6H18N120O78", "method": "Quenched from the melt with the learned potential PET-MAD, and partly relaxed in r²SCAN (our DFT code) with the channel's inner planes held. The barriers use this stack's line-up, HSE06 edges for the channel, and dielectric-dependent PBE0 edges for the vibrating glass. The channel is two mirrored halves, whose backs are capped with hydrogen and face each other across a gap.", "check_against_measurements": {"summary": "Barriers for holes were compared with 18 photoemission values from three groups, mostly of simple oxides on GaN. A change of insulator within one group's values was 0.63 eV off, against 1.03 eV for predicting no change, but among the metal oxides alone it was hardly better than predicting no change. Barriers for electrons failed the same check (1.6 eV off, no better than no change), and oxynitrides, the interface's own dipole and the other properties are unchecked.", "properties": {"barrier for holes": {"bar": "missed, with an error in a change of 0.63 eV, where 0.5 was allowed and predicting no change gives 1.03", "least_change_taken_as_resolved": "0.65 eV"}}, "failed": {"barrier for electrons": "an error in a change of 1.63 eV, against a bar of 0.50 and 1.60 for predicting no change"}}, "known_limit": "Against 12 measured cases on GaN and SiC, ten of this method's conduction edges were within about 0.8 eV, as often high as low. MgO's was about 3 eV too low, and that of an oxide of Al and Ti 1.5 eV too high. So a change in the barrier for electrons between insulators was no better than predicting none. Where our DFT code holds a lanthanide's 4f shell in the core, it uses pslibrary's PAW files with an added f projector. That projector was set by agreement with VASP, so a repeat in VASP isn't wholly independent.", "caveats": ["The learned potential treated Pr as La. DFT has Pr with its 4f shell in the core, so the edges leave out any 4f levels.", "By our own rule, a cell is partly crystallised if its cations' strongest Bragg peak is over half a perfect crystal's. Glassy ones have 0.15 to 0.4 of it, and some lie between.", "The hybrid's gaps of these glasses can miss those of real films by about 2 eV either way. Silica's is 9.9 eV against a measured 8.9 (Afanas'ev and Stesmans, 2000), and MgO's barriers on GaN are 2.3 eV for holes and 0.1 for electrons, against a measured 1.2 and 2.8 (Supardan and colleagues, 2019)."], "quench_ps": 13.8, "partly_crystallised": false, "strongest_bragg_peak_of_the_cations": 0.281, "barriers_ev": {"electrons": 1.754, "holes": 0.454}, "r2scan_gap_at_one_k_point_ev": 1.802, "largest_force_left_ev_angstrom": 0.121, "structure_from_learned_potential": {"lattice_angstrom": [[9.567, 5.524, 0.0], [-9.567, 5.524, 0.0], [0.0, 0.0, 49.24]], "sites_fractional": [["Ga", 0.0017, 0.5099, 0.573], ["Ga", 0.1727, 0.8364, 0.5621], ["Ga", 0.9824, 0.9792, 0.571], ["Ga", 0.1637, 0.3327, 0.5641], ["Ga", 0.3368, 0.6727, 0.5697], ["Ga", 0.3345, 0.1756, 0.5717], ["Ga", 0.5093, 0.5092, 0.5704], ["Ga", 0.6637, 0.8409, 0.5721], ["Ga", 0.5045, 0.0074, 0.5686], ["Ga", 0.6663, 0.3397, 0.5689], ["Ga", 0.8408, 0.6883, 0.5709], ["Ga", 0.8301, 0.1732, 0.5711], ["N", 0.1698, 0.6682, 0.5559], ["N", 0.3356, 0.01, 0.5573], ["N", 0.1566, 0.1588, 0.5593], ["N", 0.3349, 0.5011, 0.5582], ["N", 0.4996, 0.8382, 0.5557], ["N", 0.4979, 0.3382, 0.5565], ["N", 0.6691, 0.6768, 0.557], ["N", 0.8325, 0.0071, 0.5581], ["N", 0.6687, 0.1744, 0.5557], ["N", 0.8349, 0.5124, 0.5588], ["N", 0.0092, 0.8369, 0.5536], ["N", 0.9996, 0.3401, 0.5579], ["Ga", 0.1667, 0.6648, 0.5163], ["Ga", 0.3356, 0.0031, 0.5165], ["Ga", 0.1651, 0.1633, 0.5174], ["Ga", 0.3356, 0.5018, 0.5169], ["Ga", 0.5009, 0.8341, 0.5169], ["Ga", 0.5001, 0.3342, 0.5171], ["Ga", 0.6673, 0.6685, 0.5175], ["Ga", 0.8324, 0.0008, 0.518], ["Ga", 0.6673, 0.1677, 0.5167], ["Ga", 0.834, 0.5025, 0.5182], ["Ga", 0.9993, 0.8332, 0.5151], ["Ga", 0.9977, 0.3339, 0.5171], ["N", 0.0, 0.5, 0.5041], ["N", 0.1667, 0.8333, 0.5041], ["N", 0.0, 0.0, 0.5041], ["N", 0.1667, 0.3333, 0.5041], ["N", 0.3333, 0.6667, 0.5041], ["N", 0.3333, 0.1667, 0.5041], ["N", 0.5, 0.5, 0.5041], ["N", 0.6667, 0.8333, 0.5041], ["N", 0.5, 0.0, 0.5041], ["N", 0.6667, 0.3333, 0.5041], ["N", 0.8333, 0.6667, 0.5041], ["N", 0.8333, 0.1667, 0.5041], ["Ga", 0.0, 0.5, 0.4643], ["Ga", 0.1667, 0.8333, 0.4643], ["Ga", 0.0, 0.0, 0.4643], ["Ga", 0.1667, 0.3333, 0.4643], ["Ga", 0.3333, 0.6667, 0.4643], ["Ga", 0.3333, 0.1667, 0.4643], ["Ga", 0.5, 0.5, 0.4643], ["Ga", 0.6667, 0.8333, 0.4643], ["Ga", 0.5, 0.0, 0.4643], ["Ga", 0.6667, 0.3333, 0.4643], ["Ga", 0.8333, 0.6667, 0.4643], ["Ga", 0.8333, 0.1667, 0.4643], ["N", 0.1667, 0.6667, 0.4513], ["N", 0.3333, 1.0, 0.4513], ["N", 0.1667, 0.1667, 0.4513], ["N", 0.3333, 0.5, 0.4513], ["N", 0.5, 0.8333, 0.4513], ["N", 0.5, 0.3333, 0.4513], ["N", 0.6667, 0.6667, 0.4513], ["N", 0.8333, 1.0, 0.4513], ["N", 0.6667, 0.1667, 0.4513], ["N", 0.8333, 0.5, 0.4513], ["N", 0.0, 0.8333, 0.4513], ["N", 1.0, 0.3333, 0.4513], ["Ga", 0.1667, 0.6667, 0.4116], ["Ga", 0.3333, 1.0, 0.4116], ["Ga", 0.1667, 0.1667, 0.4116], ["Ga", 0.3333, 0.5, 0.4116], ["Ga", 0.5, 0.8333, 0.4116], ["Ga", 0.5, 0.3333, 0.4116], ["Ga", 0.6667, 0.6667, 0.4116], ["Ga", 0.8333, 1.0, 0.4116], ["Ga", 0.6667, 0.1667, 0.4116], ["Ga", 0.8333, 0.5, 0.4116], ["Ga", 0.0, 0.8333, 0.4116], ["Ga", 1.0, 0.3333, 0.4116], ["N", 0.0, 0.5, 0.3986], ["N", 0.1667, 0.8333, 0.3986], ["N", 0.0, 0.0, 0.3986], ["N", 0.1667, 0.3333, 0.3986], ["N", 0.3333, 0.6667, 0.3986], ["N", 0.3333, 0.1667, 0.3986], ["N", 0.5, 0.5, 0.3986], ["N", 0.6667, 0.8333, 0.3986], ["N", 0.5, 0.0, 0.3986], ["N", 0.6667, 0.3333, 0.3986], ["N", 0.8333, 0.6667, 0.3986], ["N", 0.8333, 0.1667, 0.3986], ["Ga", 0.0, 0.5, 0.3588], ["Ga", 0.1667, 0.8333, 0.3588], ["Ga", 0.0, 0.0, 0.3588], ["Ga", 0.1667, 0.3333, 0.3588], ["Ga", 0.3333, 0.6667, 0.3588], ["Ga", 0.3333, 0.1667, 0.3588], ["Ga", 0.5, 0.5, 0.3588], ["Ga", 0.6667, 0.8333, 0.3588], ["Ga", 0.5, 0.0, 0.3588], ["Ga", 0.6667, 0.3333, 0.3588], ["Ga", 0.8333, 0.6667, 0.3588], ["Ga", 0.8333, 0.1667, 0.3588], ["N", 0.1667, 0.6667, 0.3458], ["N", 0.3333, 1.0, 0.3458], ["N", 0.1667, 0.1667, 0.3458], ["N", 0.3333, 0.5, 0.3458], ["N", 0.5, 0.8333, 0.3458], ["N", 0.5, 0.3333, 0.3458], ["N", 0.6667, 0.6667, 0.3458], ["N", 0.8333, 1.0, 0.3458], ["N", 0.6667, 0.1667, 0.3458], ["N", 0.8333, 0.5, 0.3458], ["N", 0.0, 0.8333, 0.3458], ["N", 1.0, 0.3333, 0.3458], ["H", 0.3333, 1.0, 0.3251], ["H", 0.1667, 0.1667, 0.3251], ["H", 0.3333, 0.5, 0.3251], ["H", 0.5, 0.8333, 0.3251], ["H", 0.6667, 0.6667, 0.3251], ["H", 0.6667, 0.1667, 0.3251], ["H", 0.8333, 0.5, 0.3251], ["H", 0.0, 0.8333, 0.3251], ["H", 1.0, 0.3333, 0.3251], ["Ga", 0.9998, 0.5042, 0.9999], ["Ga", 0.1703, 0.8376, 0.0003], ["Ga", 0.9988, 0.9965, 0.9998], ["Ga", 0.1652, 0.3294, 0.9985], ["Ga", 0.3337, 0.6695, 0.0001], ["Ga", 0.333, 0.1677, 0.0], ["Ga", 0.4986, 0.5016, 0.0001], ["Ga", 0.6663, 0.8326, 0.9993], ["Ga", 0.4991, 0.0068, 0.0006], ["Ga", 0.6648, 0.3327, 0.0008], ["Ga", 0.8295, 0.665, 0.0045], ["Ga", 0.8294, 0.1679, 0.9997], ["N", 0.1671, 0.6684, 0.0125], ["N", 0.3329, 0.0032, 0.0144], ["N", 0.163, 0.1634, 0.0127], ["N", 0.3291, 0.4988, 0.0124], ["N", 0.5021, 0.8381, 0.0119], ["N", 0.4994, 0.3359, 0.0126], ["N", 0.6618, 0.6674, 0.0143], ["N", 0.8329, 0.0007, 0.0118], ["N", 0.6665, 0.1694, 0.0142], ["N", 0.8325, 0.498, 0.0141], ["N", 0.0007, 0.8324, 0.0135], ["N", 0.0004, 0.3356, 0.0111], ["Ga", 0.1668, 0.6671, 0.0526], ["Ga", 0.3336, 0.0008, 0.0532], ["Ga", 0.1663, 0.1662, 0.0524], ["Ga", 0.3324, 0.4994, 0.0523], ["Ga", 0.5008, 0.8345, 0.0523], ["Ga", 0.5, 0.3336, 0.0526], ["Ga", 0.665, 0.6667, 0.0535], ["Ga", 0.8333, 0.0001, 0.0522], ["Ga", 0.6666, 0.167, 0.0532], ["Ga", 0.8333, 0.4987, 0.0534], ["Ga", 0.0013, 0.8342, 0.0531], ["Ga", 0.0004, 0.3336, 0.0519], ["N", 0.0, 0.5, 0.0657], ["N", 0.1667, 0.8333, 0.0657], ["N", 0.0, 0.0, 0.0657], ["N", 0.1667, 0.3333, 0.0657], ["N", 0.3333, 0.6667, 0.0657], ["N", 0.3333, 0.1667, 0.0657], ["N", 0.5, 0.5, 0.0657], ["N", 0.6667, 0.8333, 0.0657], ["N", 0.5, 0.0, 0.0657], ["N", 0.6667, 0.3333, 0.0657], ["N", 0.8333, 0.6667, 0.0657], ["N", 0.8333, 0.1667, 0.0657], ["Ga", 0.0, 0.5, 0.1055], ["Ga", 0.1667, 0.8333, 0.1055], ["Ga", 0.0, 0.0, 0.1055], ["Ga", 0.1667, 0.3333, 0.1055], ["Ga", 0.3333, 0.6667, 0.1055], ["Ga", 0.3333, 0.1667, 0.1055], ["Ga", 0.5, 0.5, 0.1055], ["Ga", 0.6667, 0.8333, 0.1055], ["Ga", 0.5, 0.0, 0.1055], ["Ga", 0.6667, 0.3333, 0.1055], ["Ga", 0.8333, 0.6667, 0.1055], ["Ga", 0.8333, 0.1667, 0.1055], ["N", 0.1667, 0.6667, 0.1185], ["N", 0.3333, 1.0, 0.1185], ["N", 0.1667, 0.1667, 0.1185], ["N", 0.3333, 0.5, 0.1185], ["N", 0.5, 0.8333, 0.1185], ["N", 0.5, 0.3333, 0.1185], ["N", 0.6667, 0.6667, 0.1185], ["N", 0.8333, 1.0, 0.1185], ["N", 0.6667, 0.1667, 0.1185], ["N", 0.8333, 0.5, 0.1185], ["N", 0.0, 0.8333, 0.1185], ["N", 1.0, 0.3333, 0.1185], ["Ga", 0.1667, 0.6667, 0.1582], ["Ga", 0.3333, 1.0, 0.1582], ["Ga", 0.1667, 0.1667, 0.1582], ["Ga", 0.3333, 0.5, 0.1582], ["Ga", 0.5, 0.8333, 0.1582], ["Ga", 0.5, 0.3333, 0.1582], ["Ga", 0.6667, 0.6667, 0.1582], ["Ga", 0.8333, 1.0, 0.1582], ["Ga", 0.6667, 0.1667, 0.1582], ["Ga", 0.8333, 0.5, 0.1582], ["Ga", 0.0, 0.8333, 0.1582], ["Ga", 1.0, 0.3333, 0.1582], ["N", 0.0, 0.5, 0.1712], ["N", 0.1667, 0.8333, 0.1712], ["N", 0.0, 0.0, 0.1712], ["N", 0.1667, 0.3333, 0.1712], ["N", 0.3333, 0.6667, 0.1712], ["N", 0.3333, 0.1667, 0.1712], ["N", 0.5, 0.5, 0.1712], ["N", 0.6667, 0.8333, 0.1712], ["N", 0.5, 0.0, 0.1712], ["N", 0.6667, 0.3333, 0.1712], ["N", 0.8333, 0.6667, 0.1712], ["N", 0.8333, 0.1667, 0.1712], ["Ga", 0.0, 0.5, 0.211], ["Ga", 0.1667, 0.8333, 0.211], ["Ga", 0.0, 0.0, 0.211], ["Ga", 0.1667, 0.3333, 0.211], ["Ga", 0.3333, 0.6667, 0.211], ["Ga", 0.3333, 0.1667, 0.211], ["Ga", 0.5, 0.5, 0.211], ["Ga", 0.6667, 0.8333, 0.211], ["Ga", 0.5, 0.0, 0.211], ["Ga", 0.6667, 0.3333, 0.211], ["Ga", 0.8333, 0.6667, 0.211], ["Ga", 0.8333, 0.1667, 0.211], ["N", 0.1667, 0.6667, 0.224], ["N", 0.3333, 1.0, 0.224], ["N", 0.1667, 0.1667, 0.224], ["N", 0.3333, 0.5, 0.224], ["N", 0.5, 0.8333, 0.224], ["N", 0.5, 0.3333, 0.224], ["N", 0.6667, 0.6667, 0.224], ["N", 0.8333, 1.0, 0.224], ["N", 0.6667, 0.1667, 0.224], ["N", 0.8333, 0.5, 0.224], ["N", 0.0, 0.8333, 0.224], ["N", 1.0, 0.3333, 0.224], ["H", 0.3333, 1.0, 0.2447], ["H", 0.1667, 0.1667, 0.2447], ["H", 0.3333, 0.5, 0.2447], ["H", 0.5, 0.8333, 0.2447], ["H", 0.6667, 0.6667, 0.2447], ["H", 0.6667, 0.1667, 0.2447], ["H", 0.8333, 0.5, 0.2447], ["H", 0.0, 0.8333, 0.2447], ["H", 1.0, 0.3333, 0.2447], ["O", 0.2874, 0.4772, 0.9198], ["O", 0.5283, 0.7946, 0.6576], ["Nb", 0.6538, 0.9261, 0.9022], ["O", 0.0307, 0.846, 0.8083], ["O", 0.1473, 0.6411, 0.8186], ["O", 0.4994, 0.145, 0.9185], ["O", 0.2878, 0.8669, 0.9107], ["O", 0.8184, 0.9061, 0.91], ["Pr", 0.8256, 0.6587, 0.8592], ["O", 0.3245, 0.7916, 0.7568], ["O", 0.6373, 0.8526, 0.6081], ["O", 0.8478, 0.6648, 0.9198], ["O", 0.4867, 0.3236, 0.8144], ["Pr", 0.0675, 0.6249, 0.6503], ["O", 0.4781, 0.655, 0.742], ["O", 0.582, 0.3366, 0.6542], ["O", 0.3356, 0.221, 0.608], ["O", 0.0566, 0.7868, 0.8742], ["O", 0.9179, 0.5071, 0.8702], ["O", 0.0027, 0.3156, 0.8775], ["O", 0.2022, 0.4288, 0.8403], ["O", 0.5474, 0.7205, 0.9096], ["O", 0.8005, 0.6451, 0.9674], ["Pr", 0.0802, 0.5702, 0.7293], ["Nb", 0.7062, 0.2569, 0.7321], ["O", 0.6112, 0.0641, 0.6523], ["O", 0.3223, 0.0798, 0.779], ["O", 0.5694, 0.0554, 0.7444], ["O", 0.9851, 0.5396, 0.9621], ["O", 0.4397, 0.5482, 0.7955], ["Nb", 0.2488, 0.2527, 0.9329], ["O", 0.7381, 0.1372, 0.7038], ["O", 0.3881, 0.3479, 0.7571], ["Nb", 0.6604, 0.1628, 0.9378], ["O", 0.3232, 0.8887, 0.8512], ["O", 0.0286, 0.5443, 0.6081], ["O", 0.3539, 0.6849, 0.9625], ["O", 0.889, 0.8334, 0.5979], ["O", 0.5509, 0.5277, 0.6077], ["Nb", 0.4638, 0.367, 0.6309], ["O", 0.5005, 0.0168, 0.6053], ["O", 0.6837, 0.3512, 0.9625], ["O", 0.638, 0.3228, 0.6057], ["O", 0.3886, 0.4346, 0.8694], ["Pr", 0.398, 0.5978, 0.6894], ["O", 0.7371, 0.7133, 0.7798], ["Nb", 0.4685, 0.3318, 0.8812], ["O", 0.5054, 0.053, 0.8146], ["Nb", 0.3394, 0.487, 0.7558], ["O", 0.4244, 0.7432, 0.8175], ["O", 0.6482, 0.5999, 0.6809], ["O", 0.6511, 0.4448, 0.8775], ["O", 0.6656, 0.3516, 0.7065], ["O", 0.5774, 0.9417, 0.8695], ["O", 0.8333, 0.3725, 0.6544], ["Nb", 0.4502, 0.8555, 0.628], ["O", 0.9685, 0.9443, 0.9622], ["O", 0.3484, 0.6962, 0.6062], ["O", 0.2015, 0.6104, 0.6869], ["O", 0.4959, 0.0641, 0.9654], ["Nb", 0.7484, 0.5078, 0.677], ["O", 0.4856, 0.5147, 0.9625], ["O", 0.8261, 0.5683, 0.8175], ["O", 0.2025, 0.0632, 0.9217], ["O", 0.4251, 0.1604, 0.8637], ["O", 0.807, 0.9573, 0.6706], ["Nb", 0.2057, 0.4197, 0.8793], ["O", 0.2152, 0.6005, 0.8817], ["Nb", 0.8438, 0.3305, 0.8805], ["O", 0.8905, 0.358, 0.739], ["O", 0.3265, 0.1728, 0.9626], ["Nb", 0.5983, 0.7252, 0.802], ["Nb", 0.463, 0.2615, 0.7811], ["O", 0.7922, 0.3661, 0.9177], ["Nb", 0.5171, 0.0636, 0.8501], ["O", 0.9219, 0.5857, 0.6949], ["Nb", 0.3236, 0.0118, 0.9391], ["Nb", 0.2092, 0.7725, 0.8788], ["Nb", 0.6665, 0.9831, 0.6817], ["Nb", 0.831, 0.5159, 0.9441], ["O", 0.6149, 0.8767, 0.7787], ["O", 0.6742, 0.7991, 0.9611], ["O", 0.3724, 0.4212, 0.6536], ["Pr", 0.7346, 0.7658, 0.639], ["O", 0.7871, 0.1645, 0.9636], ["O", 0.8145, 0.2072, 0.6075], ["O", 0.0032, 0.6694, 0.7639], ["O", 0.4361, 0.3476, 0.9185], ["O", 0.5434, 0.8525, 0.709], ["Nb", 0.2612, 0.5706, 0.8138], ["Nb", 0.7062, 0.2422, 0.6319], ["O", 0.8388, 0.6204, 0.646], ["O", 0.6847, 0.7455, 0.8342], ["Nb", 0.8969, 0.6946, 0.7901], ["O", 0.758, 0.1352, 0.9057], ["O", 0.6355, 0.304, 0.7638], ["Pr", 0.2585, 0.8744, 0.7995], ["O", 0.2953, 0.8378, 0.6442], ["O", 0.1678, 0.2467, 0.8982], ["O", 0.2084, 0.875, 0.964], ["O", 0.234, 0.4476, 0.7248], ["Nb", 0.4352, 0.6154, 0.9395], ["O", 0.1977, 0.4976, 0.7773], ["Nb", 0.5089, 0.8683, 0.7479], ["O", 0.706, 0.2209, 0.8549], ["O", 0.1603, 0.292, 0.9615], ["O", 0.5698, 0.9496, 0.9318], ["Nb", 0.8277, 0.8114, 0.9418]]}, "structure_after_r2scan": {"lattice_angstrom": [[9.567, 5.524, 0.0], [-9.567, 5.524, 0.0], [0.0, 0.0, 49.24]], "sites_fractional": [["Ga", 0.0025, 0.505, 0.5735], ["Ga", 0.1719, 0.8329, 0.5627], ["Ga", 0.9813, 0.9739, 0.5716], ["Ga", 0.1639, 0.3302, 0.5649], ["Ga", 0.3361, 0.6683, 0.5697], ["Ga", 0.3343, 0.1709, 0.5714], ["Ga", 0.5099, 0.5043, 0.5709], ["Ga", 0.6624, 0.8352, 0.5724], ["Ga", 0.5042, 0.0027, 0.5697], ["Ga", 0.6661, 0.334, 0.5697], ["Ga", 0.8404, 0.6828, 0.5708], ["Ga", 0.8301, 0.168, 0.5709], ["N", 0.1695, 0.6653, 0.556], ["N", 0.336, 0.0058, 0.5574], ["N", 0.1567, 0.1561, 0.5593], ["N", 0.3357, 0.4973, 0.558], ["N", 0.4994, 0.835, 0.5558], ["N", 0.4986, 0.3344, 0.5565], ["N", 0.6687, 0.6719, 0.557], ["N", 0.8322, 0.0015, 0.5581], ["N", 0.6678, 0.1692, 0.5558], ["N", 0.835, 0.5075, 0.5591], ["N", 0.0085, 0.8334, 0.5537], ["N", 0.9991, 0.3355, 0.5576], ["Ga", 0.1667, 0.6645, 0.5166], ["Ga", 0.3358, 0.0026, 0.5169], ["Ga", 0.1648, 0.163, 0.5178], ["Ga", 0.3357, 0.5011, 0.5172], ["Ga", 0.501, 0.834, 0.5172], ["Ga", 0.5005, 0.3341, 0.5174], ["Ga", 0.667, 0.668, 0.5177], ["Ga", 0.8323, 0.0, 0.5182], ["Ga", 0.6669, 0.167, 0.517], ["Ga", 0.8338, 0.5018, 0.5186], ["Ga", 0.9995, 0.833, 0.5153], ["Ga", 0.9978, 0.3335, 0.5174], ["N", 0.0, 0.5, 0.5041], ["N", 0.1667, 0.8333, 0.5041], ["N", 0.0, 0.0, 0.5041], ["N", 0.1667, 0.3333, 0.5041], ["N", 0.3333, 0.6667, 0.5041], ["N", 0.3333, 0.1667, 0.5041], ["N", 0.5, 0.5, 0.5041], ["N", 0.6667, 0.8333, 0.5041], ["N", 0.5, 0.0, 0.5041], ["N", 0.6667, 0.3333, 0.5041], ["N", 0.8333, 0.6667, 0.5041], ["N", 0.8333, 0.1667, 0.5041], ["Ga", 0.0, 0.5, 0.4643], ["Ga", 0.1667, 0.8333, 0.4643], ["Ga", 0.0, 0.0, 0.4643], ["Ga", 0.1667, 0.3333, 0.4643], ["Ga", 0.3333, 0.6667, 0.4643], ["Ga", 0.3333, 0.1667, 0.4643], ["Ga", 0.5, 0.5, 0.4643], ["Ga", 0.6667, 0.8333, 0.4643], ["Ga", 0.5, 0.0, 0.4643], ["Ga", 0.6667, 0.3333, 0.4643], ["Ga", 0.8333, 0.6667, 0.4643], ["Ga", 0.8333, 0.1667, 0.4643], ["N", 0.1667, 0.6667, 0.4513], ["N", 0.3333, 1.0, 0.4513], ["N", 0.1667, 0.1667, 0.4513], ["N", 0.3333, 0.5, 0.4513], ["N", 0.5, 0.8333, 0.4513], ["N", 0.5, 0.3333, 0.4513], ["N", 0.6667, 0.6667, 0.4513], ["N", 0.8333, 1.0, 0.4513], ["N", 0.6667, 0.1667, 0.4513], ["N", 0.8333, 0.5, 0.4513], ["N", 0.0, 0.8333, 0.4513], ["N", 1.0, 0.3333, 0.4513], ["Ga", 0.1667, 0.6667, 0.4116], ["Ga", 0.3333, 1.0, 0.4116], ["Ga", 0.1667, 0.1667, 0.4116], ["Ga", 0.3333, 0.5, 0.4116], ["Ga", 0.5, 0.8333, 0.4116], ["Ga", 0.5, 0.3333, 0.4116], ["Ga", 0.6667, 0.6667, 0.4116], ["Ga", 0.8333, 1.0, 0.4116], ["Ga", 0.6667, 0.1667, 0.4116], ["Ga", 0.8333, 0.5, 0.4116], ["Ga", 0.0, 0.8333, 0.4116], ["Ga", 1.0, 0.3333, 0.4116], ["N", 0.0, 0.5, 0.3986], ["N", 0.1667, 0.8333, 0.3986], ["N", 0.0, 0.0, 0.3986], ["N", 0.1667, 0.3333, 0.3986], ["N", 0.3333, 0.6667, 0.3986], ["N", 0.3333, 0.1667, 0.3986], ["N", 0.5, 0.5, 0.3986], ["N", 0.6667, 0.8333, 0.3986], ["N", 0.5, 0.0, 0.3986], ["N", 0.6667, 0.3333, 0.3986], ["N", 0.8333, 0.6667, 0.3986], ["N", 0.8333, 0.1667, 0.3986], ["Ga", 0.0, 0.5, 0.3588], ["Ga", 0.1667, 0.8333, 0.3588], ["Ga", 0.0, 0.0, 0.3588], ["Ga", 0.1667, 0.3333, 0.3588], ["Ga", 0.3333, 0.6667, 0.3588], ["Ga", 0.3333, 0.1667, 0.3588], ["Ga", 0.5, 0.5, 0.3588], ["Ga", 0.6667, 0.8333, 0.3588], ["Ga", 0.5, 0.0, 0.3588], ["Ga", 0.6667, 0.3333, 0.3588], ["Ga", 0.8333, 0.6667, 0.3588], ["Ga", 0.8333, 0.1667, 0.3588], ["N", 0.1667, 0.6667, 0.3458], ["N", 0.3333, 1.0, 0.3458], ["N", 0.1667, 0.1667, 0.3458], ["N", 0.3333, 0.5, 0.3458], ["N", 0.5, 0.8333, 0.3458], ["N", 0.5, 0.3333, 0.3458], ["N", 0.6667, 0.6667, 0.3458], ["N", 0.8333, 1.0, 0.3458], ["N", 0.6667, 0.1667, 0.3458], ["N", 0.8333, 0.5, 0.3458], ["N", 0.0, 0.8333, 0.3458], ["N", 1.0, 0.3333, 0.3458], ["H", 0.3333, 1.0, 0.3251], ["H", 0.1667, 0.1667, 0.3251], ["H", 0.3333, 0.5, 0.3251], ["H", 0.5, 0.8333, 0.3251], ["H", 0.6667, 0.6667, 0.3251], ["H", 0.6667, 0.1667, 0.3251], ["H", 0.8333, 0.5, 0.3251], ["H", 0.0, 0.8333, 0.3251], ["H", 1.0, 0.3333, 0.3251], ["Ga", 0.9998, 0.5022, 0.9995], ["Ga", 0.1699, 0.8346, 0.9993], ["Ga", 0.0002, 0.995, 0.9991], ["Ga", 0.166, 0.3277, 0.9996], ["Ga", 0.3334, 0.6665, 0.9998], ["Ga", 0.3304, 0.1627, 0.9998], ["Ga", 0.499, 0.5001, 0.0008], ["Ga", 0.6681, 0.8305, 0.999], ["Ga", 0.4994, 0.0052, 0.9999], ["Ga", 0.6653, 0.3317, 0.9998], ["Ga", 0.8299, 0.662, 0.0036], ["Ga", 0.8305, 0.1666, 0.9998], ["N", 0.1673, 0.6666, 0.0124], ["N", 0.3326, 0.9992, 0.014], ["N", 0.1628, 0.1605, 0.0134], ["N", 0.3302, 0.4981, 0.013], ["N", 0.5028, 0.8363, 0.0114], ["N", 0.4985, 0.3321, 0.0123], ["N", 0.6639, 0.6658, 0.0144], ["N", 0.8342, 0.9995, 0.0117], ["N", 0.6663, 0.168, 0.0138], ["N", 0.8325, 0.4956, 0.014], ["N", 0.0012, 0.8304, 0.0131], ["N", 0.0004, 0.3342, 0.0115], ["Ga", 0.1668, 0.667, 0.0523], ["Ga", 0.3333, 0.0001, 0.0528], ["Ga", 0.1661, 0.1656, 0.0526], ["Ga", 0.3326, 0.4996, 0.0525], ["Ga", 0.5008, 0.8343, 0.052], ["Ga", 0.4998, 0.3329, 0.0523], ["Ga", 0.6657, 0.6667, 0.0534], ["Ga", 0.8337, 0.9999, 0.052], ["Ga", 0.6664, 0.1669, 0.0528], ["Ga", 0.8332, 0.4986, 0.0532], ["Ga", 0.0014, 0.834, 0.0527], ["Ga", 0.0003, 0.3337, 0.052], ["N", 0.0, 0.5, 0.0657], ["N", 0.1667, 0.8333, 0.0657], ["N", 0.0, 0.0, 0.0657], ["N", 0.1667, 0.3333, 0.0657], ["N", 0.3333, 0.6667, 0.0657], ["N", 0.3333, 0.1667, 0.0657], ["N", 0.5, 0.5, 0.0657], ["N", 0.6667, 0.8333, 0.0657], ["N", 0.5, 0.0, 0.0657], ["N", 0.6667, 0.3333, 0.0657], ["N", 0.8333, 0.6667, 0.0657], ["N", 0.8333, 0.1667, 0.0657], ["Ga", 0.0, 0.5, 0.1055], ["Ga", 0.1667, 0.8333, 0.1055], ["Ga", 0.0, 0.0, 0.1055], ["Ga", 0.1667, 0.3333, 0.1055], ["Ga", 0.3333, 0.6667, 0.1055], ["Ga", 0.3333, 0.1667, 0.1055], ["Ga", 0.5, 0.5, 0.1055], ["Ga", 0.6667, 0.8333, 0.1055], ["Ga", 0.5, 0.0, 0.1055], ["Ga", 0.6667, 0.3333, 0.1055], ["Ga", 0.8333, 0.6667, 0.1055], ["Ga", 0.8333, 0.1667, 0.1055], ["N", 0.1667, 0.6667, 0.1185], ["N", 0.3333, 1.0, 0.1185], ["N", 0.1667, 0.1667, 0.1185], ["N", 0.3333, 0.5, 0.1185], ["N", 0.5, 0.8333, 0.1185], ["N", 0.5, 0.3333, 0.1185], ["N", 0.6667, 0.6667, 0.1185], ["N", 0.8333, 1.0, 0.1185], ["N", 0.6667, 0.1667, 0.1185], ["N", 0.8333, 0.5, 0.1185], ["N", 0.0, 0.8333, 0.1185], ["N", 1.0, 0.3333, 0.1185], ["Ga", 0.1667, 0.6667, 0.1582], ["Ga", 0.3333, 1.0, 0.1582], ["Ga", 0.1667, 0.1667, 0.1582], ["Ga", 0.3333, 0.5, 0.1582], ["Ga", 0.5, 0.8333, 0.1582], ["Ga", 0.5, 0.3333, 0.1582], ["Ga", 0.6667, 0.6667, 0.1582], ["Ga", 0.8333, 1.0, 0.1582], ["Ga", 0.6667, 0.1667, 0.1582], ["Ga", 0.8333, 0.5, 0.1582], ["Ga", 0.0, 0.8333, 0.1582], ["Ga", 1.0, 0.3333, 0.1582], ["N", 0.0, 0.5, 0.1712], ["N", 0.1667, 0.8333, 0.1712], ["N", 0.0, 0.0, 0.1712], ["N", 0.1667, 0.3333, 0.1712], ["N", 0.3333, 0.6667, 0.1712], ["N", 0.3333, 0.1667, 0.1712], ["N", 0.5, 0.5, 0.1712], ["N", 0.6667, 0.8333, 0.1712], ["N", 0.5, 0.0, 0.1712], ["N", 0.6667, 0.3333, 0.1712], ["N", 0.8333, 0.6667, 0.1712], ["N", 0.8333, 0.1667, 0.1712], ["Ga", 0.0, 0.5, 0.211], ["Ga", 0.1667, 0.8333, 0.211], ["Ga", 0.0, 0.0, 0.211], ["Ga", 0.1667, 0.3333, 0.211], ["Ga", 0.3333, 0.6667, 0.211], ["Ga", 0.3333, 0.1667, 0.211], ["Ga", 0.5, 0.5, 0.211], ["Ga", 0.6667, 0.8333, 0.211], ["Ga", 0.5, 0.0, 0.211], ["Ga", 0.6667, 0.3333, 0.211], ["Ga", 0.8333, 0.6667, 0.211], ["Ga", 0.8333, 0.1667, 0.211], ["N", 0.1667, 0.6667, 0.224], ["N", 0.3333, 1.0, 0.224], ["N", 0.1667, 0.1667, 0.224], ["N", 0.3333, 0.5, 0.224], ["N", 0.5, 0.8333, 0.224], ["N", 0.5, 0.3333, 0.224], ["N", 0.6667, 0.6667, 0.224], ["N", 0.8333, 1.0, 0.224], ["N", 0.6667, 0.1667, 0.224], ["N", 0.8333, 0.5, 0.224], ["N", 0.0, 0.8333, 0.224], ["N", 1.0, 0.3333, 0.224], ["H", 0.3333, 1.0, 0.2447], ["H", 0.1667, 0.1667, 0.2447], ["H", 0.3333, 0.5, 0.2447], ["H", 0.5, 0.8333, 0.2447], ["H", 0.6667, 0.6667, 0.2447], ["H", 0.6667, 0.1667, 0.2447], ["H", 0.8333, 0.5, 0.2447], ["H", 0.0, 0.8333, 0.2447], ["H", 1.0, 0.3333, 0.2447], ["O", 0.2803, 0.4528, 0.9199], ["O", 0.5282, 0.763, 0.6571], ["Nb", 0.6506, 0.9088, 0.9025], ["O", 0.0032, 0.7719, 0.8137], ["O", 0.1439, 0.5865, 0.8178], ["O", 0.5108, 0.1543, 0.9168], ["O", 0.3033, 0.8517, 0.9101], ["O", 0.8129, 0.8877, 0.9099], ["Pr", 0.835, 0.6225, 0.8551], ["O", 0.3285, 0.7456, 0.7564], ["O", 0.638, 0.8373, 0.6083], ["O", 0.8498, 0.6536, 0.9192], ["O", 0.4499, 0.2544, 0.8101], ["Pr", 0.0711, 0.6022, 0.6521], ["O", 0.4764, 0.6056, 0.7402], ["O", 0.5789, 0.3026, 0.6541], ["O", 0.335, 0.2053, 0.608], ["O", 0.0615, 0.7436, 0.8757], ["O", 0.9113, 0.4705, 0.8682], ["O", 0.9978, 0.2816, 0.8738], ["O", 0.2137, 0.392, 0.8412], ["O", 0.5371, 0.7077, 0.9112], ["O", 0.8077, 0.6403, 0.9667], ["Pr", 0.0881, 0.5331, 0.7293], ["Nb", 0.7085, 0.2179, 0.7312], ["O", 0.6138, 0.0337, 0.6524], ["O", 0.2915, 0.0115, 0.7747], ["O", 0.5776, 0.0101, 0.7441], ["O", 0.9858, 0.5306, 0.9619], ["O", 0.4352, 0.4939, 0.7933], ["Nb", 0.2451, 0.2386, 0.9348], ["O", 0.7446, 0.1003, 0.7033], ["O", 0.3745, 0.2904, 0.7539], ["Nb", 0.6665, 0.1555, 0.9372], ["O", 0.3215, 0.8502, 0.8489], ["O", 0.0385, 0.532, 0.6083], ["O", 0.3466, 0.6699, 0.9623], ["O", 0.8896, 0.8239, 0.5985], ["O", 0.5556, 0.513, 0.6078], ["Nb", 0.4702, 0.3462, 0.6304], ["O", 0.4994, 0.0016, 0.6064], ["O", 0.6862, 0.349, 0.9618], ["O", 0.6353, 0.305, 0.6059], ["O", 0.364, 0.3569, 0.874], ["Pr", 0.4024, 0.5655, 0.6897], ["O", 0.7348, 0.6562, 0.7786], ["Nb", 0.4713, 0.2806, 0.8874], ["O", 0.4924, 0.0154, 0.811], ["Nb", 0.335, 0.4357, 0.754], ["O", 0.4238, 0.6933, 0.8154], ["O", 0.6476, 0.5661, 0.6807], ["O", 0.6434, 0.4137, 0.8794], ["O", 0.6732, 0.3163, 0.7053], ["O", 0.5741, 0.9152, 0.8695], ["O", 0.8314, 0.3441, 0.6542], ["Nb", 0.4537, 0.8368, 0.6289], ["O", 0.978, 0.9448, 0.9615], ["O", 0.3519, 0.6824, 0.6059], ["O", 0.2051, 0.5827, 0.687], ["O", 0.4976, 0.0621, 0.9645], ["Nb", 0.7518, 0.4773, 0.6771], ["O", 0.4908, 0.514, 0.9636], ["O", 0.808, 0.498, 0.8153], ["O", 0.229, 0.0583, 0.9179], ["O", 0.4318, 0.1266, 0.8635], ["O", 0.8101, 0.9202, 0.6694], ["Nb", 0.2007, 0.3801, 0.88], ["O", 0.2153, 0.5669, 0.8814], ["Nb", 0.8408, 0.2948, 0.8784], ["O", 0.8901, 0.3243, 0.7396], ["O", 0.3043, 0.1413, 0.9632], ["Nb", 0.5945, 0.6698, 0.8002], ["Nb", 0.4386, 0.1916, 0.7775], ["O", 0.8048, 0.3522, 0.9174], ["Nb", 0.5135, 0.031, 0.8466], ["O", 0.9255, 0.5555, 0.6951], ["Nb", 0.3263, 0.9925, 0.9377], ["Nb", 0.2206, 0.7434, 0.8788], ["Nb", 0.6713, 0.9474, 0.6811], ["Nb", 0.8351, 0.5048, 0.942], ["O", 0.6212, 0.827, 0.7776], ["O", 0.6869, 0.801, 0.9617], ["O", 0.3793, 0.3987, 0.6534], ["Pr", 0.7301, 0.7343, 0.6382], ["O", 0.7917, 0.1635, 0.9635], ["O", 0.8105, 0.1884, 0.6073], ["O", 0.0269, 0.641, 0.7664], ["O", 0.4307, 0.336, 0.9233], ["O", 0.5538, 0.8128, 0.7085], ["Nb", 0.2601, 0.5202, 0.8123], ["Nb", 0.699, 0.2151, 0.6324], ["O", 0.8406, 0.5924, 0.6459], ["O", 0.6775, 0.6882, 0.8327], ["Nb", 0.8894, 0.6337, 0.7899], ["O", 0.7585, 0.1186, 0.9053], ["O", 0.6204, 0.25, 0.7616], ["Pr", 0.2443, 0.8161, 0.7976], ["O", 0.2972, 0.8127, 0.6455], ["O", 0.1338, 0.2137, 0.9038], ["O", 0.2061, 0.8594, 0.9627], ["O", 0.2288, 0.407, 0.7233], ["Nb", 0.4234, 0.5943, 0.9396], ["O", 0.1935, 0.4456, 0.7759], ["Nb", 0.5146, 0.8237, 0.7475], ["O", 0.7041, 0.1836, 0.8526], ["O", 0.1687, 0.2937, 0.9635], ["O", 0.5704, 0.9453, 0.932], ["Nb", 0.8343, 0.804, 0.9422]]}, "definitions": "The barrier for holes is the channel's valence edge less the insulator's, and that for electrons is the insulator's conduction edge less the channel's. By our own rule, the glass's valence edge passes over one filled level for every 20 anions, which in oxides usually puts it 0.2 to 0.7 eV under the highest, and with nitrogen can put it further. Its conduction edge passes over up to as many empty levels that are spread over fewer than ten atoms.", "run_times": ["r²SCAN and HSE06 on the channel's crystal in our DFT code (4 atoms): 11 s on 16 vCPUs (Intel Xeon).", "melt, quench and vibrations of the glass with PET-MAD, 6 runs (99 atoms): 1,086 to 1,488 s each on 4 vCPUs (Intel Xeon).", "r²SCAN relaxation of the glass in our DFT code, 6 runs (99 atoms): 230 to 837 s each on 16 vCPUs (AMD EPYC).", "levels of the glass in our DFT code, once with HSE06 and twice with dielectric-dependent PBE0, 6 runs (99 atoms): 269 to 828 s each on 16 vCPUs (AMD EPYC, Intel Xeon).", "melt and quench of the insulator on the channel with PET-MAD, 10 runs (276 atoms): 1,212 to 19,611 s each on 16 vCPUs (AMD EPYC).", "r²SCAN relaxation of the stack in our DFT code, 10 runs (366 atoms): 498 to 903 s each on 16 vCPUs (AMD EPYC, Intel Xeon)."]}